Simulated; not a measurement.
{"formula": "CaPuTiO6", "space_group": "P-31c", "property": "effective masses", "method": {"name": "r²SCAN without spin–orbit coupling or phonons, as the bare bands' conductivity masses, averaged over each edge's carriers at 300 K", "program": "The DFT code and BoltzTraP2 26.3.1"}, "notes": ["A carrier's mass is the harmonic mean over directions.", "The distance to the next band is the least at one k-point, among the states within 0.1 eV of the edge.", "A density-of-states mass is that of one band with both spins which would hold as many carriers.", "The moments are held in their order, which a real crystal may have lost at 300 K. Another order, even of nearly the same energy, can halve or double a heavy mass.", "In reality an actinide's 5f bands are much changed by spin–orbit coupling and by correlation, which are left out, so the figures for any edge that is made of them are only a rough guide.", "The remaining notes are on the crystal's structure and ground state.", "A partly filled 5f shell has several states in r²SCAN, and a calculation can end in one that is up to 0.1 eV per atom above the lowest, with another gap and another ranking of the magnetic orders.", "r²SCAN puts the filled 5f levels of plutonium too high and the empty ones too low, so the real gap may be much wider than r²SCAN's, as it was by 1.5 to 2 eV in our tests of three dioxides.", "The ground state's two gaps alone don't show whether spin–orbit coupling has inverted the bands.", "With spin–orbit coupling a gap in r²SCAN is usually too narrow, unless the bands are inverted, so it needn't be nearer the real one than the gap without.", "r²SCAN can choose the wrong magnetic order, or give one to a crystal that really has none."], "caution": "Some of these results are doubtful; see the notes after them.", "structure": {"cell": {"a": 5.361, "c": 9.793}, "sites": [["Ca", "2b", 0, 0, 0], ["Pu", "2c", "1/3", "2/3", 0.25], ["Ti", "2d", "2/3", "1/3", 0.25], ["O", "12i", 0.0122, 0.3722, 0.6413]], "relaxed_in": "r²SCAN", "starting_structure": "a calculated one from the Alexandria database"}, "values": {"electron_mass_mₑ": 17, "electron_masses_by_direction_mₑ": {"in the ab plane": 13, "along c": 37}, "electron_density_of_states_mass_mₑ": 11, "effective_density_of_conduction_states_at_300_K_per_cm3": 8.7e+20, "conduction_bottom_at": "M", "distance_to_the_next_conduction_band_of_its_spin_eV": 0.0, "distance_to_the_conduction_bottom_of_the_other_spin_eV": 0.62, "hole_mass_mₑ": 17, "hole_masses_by_direction_mₑ": {"in the ab plane": 13, "along c": 44}, "hole_density_of_states_mass_mₑ": 13, "effective_density_of_valence_states_at_300_K_per_cm3": 1.2e+21, "valence_top_at": "M", "distance_to_the_next_valence_band_of_its_spin_eV": 0.0, "distance_to_the_valence_top_of_the_other_spin_eV": 1.12}, "ground_state": {"method": "r²SCAN", "program": "dft", "energy_above_hull_meV_per_atom": 90, "magnetic_order": "ferromagnetic", "kind_of_order_is_decided_in_this_method": false}, "notes_on_the_results": {"notes": ["Spin–orbit coupling, which is left out, takes much of r²SCAN's gap, so the real masses may be far from these, and even several times lighter.", "HSE06 puts the valence top at Γ, so the holes' masses may differ from these.", "The gap of these bands, 0.77 eV, is well under HSE06's, 2.49, so their edges may be other states than the real ones, or have other shapes.", "The remaining notes are on the crystal's structure and ground state.", "The ground state's moments on plutonium are the spins alone, without the orbital moments that spin–orbit coupling brings. The real moments on plutonium, and their order, may be quite different, or they may vanish.", "The magnetic order is undecided, since the lowest states are too close to rank with confidence.", "The gap depends on the order: in r²SCAN and on the same k-points, another state, with opposed spins and no net moment, has a gap that is 0.05 eV wider."], "on_the_method": {"known_error": "We have no test on magnets or on bands as narrow as its electrons' and holes', whose masses depend strongly on the functional, and whose real carriers often hop as small polarons."}}, "run_times": {"this_property": ["r²SCAN single point with band energies, 4 runs (18 atoms, 196 k-points, spin-polarised): from 24 s (bands at 41 k-points) to 82 s (bands at 320 k-points) on 16 vCPUs (Intel Xeon), summing to 3.3 min.", "BoltzTraP2, band interpolation and Boltzmann transport (18 atoms, 7 bands, 53 irreducible k-points): 7 s on 4 vCPUs (Intel Xeon).", "Together these used 54 vCPU-minutes."]}}